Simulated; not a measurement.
{"formula": "Ti3RuPd4", "space_group": "P4/mmm", "property": "Mössbauer parameters", "of": {"nucleus": "99Ru"}, "method": {"name": "r²SCAN", "program": "dft", "known_error": "In our tests its isomer shifts missed 11 measured ones by 0.06 mm/s on average, of a range of 1.9."}, "notes": ["The parameters are for atoms at rest. Velocities are for the γ ray of 89.4 keV. The coupling is eQVzz, for the excited level's tabulated quadrupole moment Q of +231 mb (Stone, IAEA, INDC(NDS)-0833, 2021).", "The isomer shift is against Ru metal, from the density at the nucleus by a straight line that is fitted to the measured shifts of 11 sites. Four of those are complex ions, which we calculated in salts of our own choice. We haven't compared this nucleus's calculated couplings with measured ones."], "structure": {"cell": {"a": 3.181, "c": 11.874}, "sites": [["Ti", "1a", 0, 0, 0], ["Ti", "2h", 0.5, 0.5, 0.3708], ["Ru", "1b", 0, 0, 0.5], ["Pd", "2g", 0, 0, 0.2591], ["Pd", "2h", 0.5, 0.5, 0.117]], "relaxed_in": "r²SCAN", "starting_structure": "a calculated one, made by putting other elements into a structure from the Materials Project or the Crystallography Open Database and relaxing it with the learned potential PET-OMat"}, "values": {"sites": {"Ru": {"isomer_shift_mm_per_s": -0.02, "quadrupole_coupling_mm_per_s": -0.36, "Vzz_1e21_V_per_m2": -4.59, "asymmetry": 0, "Vzz_axis": "along c (towards a neighbouring Pd)"}}}, "ground_state": {"method": "r²SCAN", "program": "dft", "energy_above_hull_meV_per_atom": 26, "magnetic_order": "none"}, "notes_on_the_results": {"notes": ["By Löwdin's projections, Ru's d orbitals hold 7.41 electrons, and dxy + dx²−y² − (dxz + dyz)/2 − dz² is −0.02, with z along the axis of Vzz. These counts move charge from anions to cations, so they compare only between sites with like neighbours, and to about 0.03 electron. A positive imbalance makes Vzz more positive, but uneven p orbitals, which aren't counted, often outweigh it."]}, "run_times": {"this_property": ["r²SCAN single point with electric field gradients (8 atoms, 3,240 k-points): 15 s on 16 vCPUs (AMD EPYC).", "r²SCAN single point with electric field gradients (8 atoms, 1,536 k-points): 31 s on 4 vCPUs (AMD EPYC).", "r²SCAN single point (8 atoms, 726 k-points): 24 s on 4 vCPUs (AMD EPYC).", "Together these used 7.7 vCPU-minutes."]}}